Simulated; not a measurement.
{"formula": "CeHBrCl", "space_group": "P-6m2", "property": "magnetic ground state among collinear orders", "method": {"name": "r²SCAN+rVV10", "program": "dft", "known_error": "On compounds of Ce, Yb and the actinides in our tests, it told rightly whether a magnet has a net moment or is an antiferromagnet in 29 of 41, and gave moments to 30 of 43 that have no magnetic order. Its competing phases and elements may have used any of our builds. Put on one zero, their energies agreed within 0.13 meV per atom in nine of ten, but about one magnetic run in fifty ended in another state."}, "notes": ["The moments are spins alone, and a site's is that within a sphere whose radius is about 0.4 of its atom's shortest bond.", "A label such as Ce1 counts that element's sites, in the structure's order.", "r²SCAN leaves the 4f electron of trivalent Ce at the Fermi level, which can make an insulator a metal. A partly filled 4f shell has several states in r²SCAN, and a calculation can end in one that is up to 0.1 eV per atom above the lowest.", "Beside the open 4f shell of trivalent Ce, Eu or Yb, the gap in r²SCAN+rVV10 usually opens at the 4f levels, and was 4 to 8 times too narrow in our tests on five oxides.", "The moment on Ce is the spin alone, without the orbital moment, which opposes the spin and is usually larger."], "caution": "Some of these results are doubtful; see the notes after them.", "values": {"magnetic_order": "antiferromagnetic", "kind_of_order_is_decided_in_this_method": true, "net_moment_μB_per_formula_unit": 0.0, "site_moments_μB": {"Ce1": [0.93, -0.93], "Ce2": [0.92, -0.92]}}, "structure": {"cell": {"a": 4.001, "c": 13.405}, "sites": [["Ce", "1a", 0, 0, 0], ["Ce", "1b", 0, 0, 0.5], ["H", "1c", "1/3", "2/3", 0], ["H", "1f", "2/3", "1/3", 0.5], ["Br", "2h", "1/3", "2/3", 0.3542], ["Cl", "2i", "2/3", "1/3", 0.1312]], "relaxed_in": "r²SCAN+rVV10", "starting_structure": "a calculated one from the Open Quantum Materials Database"}, "ground_state": {"method": "r²SCAN+rVV10", "program": "dft", "energy_above_hull_meV_per_atom": 1}, "notes_on_the_results": {"notes": ["By their coarse meshes of k-points, the list's energies can be several meV off.", "Spins are opposed in 2/3 of the Ce1–Ce1 pairs at 4.00 Å and in 2/3 of the Ce2–Ce2 pairs at 4.00 Å. The spins form (110) layers 2.0 Å apart, two up and two down.", "This is the lowest state found from ten collinear starts. The list's distances and energies, per Ce, are from rougher runs with fewer k-points, on the structure relaxed from parallel spins. With the two compared states relaxed and with the full k-points, this state lies 135 meV per Ce below the state that parallel spins led to. Some spins of a parallel start turned over by themselves, so there is no relaxed parallel state to compare with. The list leaves out further states, from −64 up.", "In its magnetic order, a distortion shifts atoms by up to 0.01 Å, which is averaged out in the structure that is given."]}}